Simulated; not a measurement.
{"series": "Monolayers with S as an interstitial", "what_changes": "the host", "about": "These values are gathered from the members' own records, and the series may have further members that aren't given here. A pair of members is compared in the methods that have both. The methods disagree on it if two put it in opposite orders, each by more than any stated margin, and it's otherwise too close to tell if one is within that margin. Signs are counted likewise. A percentage is null where the mean size is within the margin. Agreement between methods doesn't show that they're right.", "quantities": [{"quantity": "the neutral defect's formation energy, with every element from its own phase, in eV", "methods_and_checks": ["Plane-wave DFT, of single defects or pairs in free-standing monolayers, in cells of 72 to 252 sites at Γ, with no spin–orbit coupling. Each charge's lowest shape and spin was searched for, and charged cells are corrected to a lone defect. HSE06, r²SCAN+rVV10 and rev-vdW-DF2 are relaxed on their own lattices. The screened hybrid, whose exact exchange follows the sheet's screening, is a single point on HSE06's structure. X_Y is X on a site of Y, v a vacancy, ad an adatom and i an interstitial. The levels missed their lab check, by about 15% of the gap against 12 that were measured on substrates, and ordered those no better than chance. HSE06's type of doping was right in 24 of 26 cases. No formation energy was checked against a measurement."], "members": [{"member": "S_i in MoS₂", "note": "At the charge 0 the same atoms were 5.5 eV lower as another defect, in HSE06, which isn't counted.", "HSE06": 6.61, "r²SCAN+rVV10": 6.34, "rev-vdW-DF2": 6.03}, {"member": "S_i in WS₂", "note": "At the charge 0 the same atoms were 5.7 eV lower as another defect, in HSE06, which isn't counted.", "HSE06": 7.04, "r²SCAN+rVV10": 6.86, "rev-vdW-DF2": 6.48}, {"member": "S_i in HfS₂", "note": "At the charge 0 the same atoms were 2.8 eV lower as another defect, in HSE06, which isn't counted. The defect bends or strains the whole cell, so its energies depend on the cell's size, and a substrate would change them.", "HSE06": 3.71, "r²SCAN+rVV10": 3.94, "rev-vdW-DF2": 3.55}, {"member": "S_i in ZrS₂", "note": "At the charge 0 the same atoms were 2.4 eV lower as another defect, in HSE06, which isn't counted. The defect bends or strains the whole cell, so its energies depend on the cell's size, and a substrate would change them.", "HSE06": 3.09, "r²SCAN+rVV10": 3.25, "rev-vdW-DF2": 2.95}, {"member": "S_i in PtS₂", "note": "At the charge 0 the same atoms were 3.2 eV lower as another defect, in HSE06, which isn't counted.", "HSE06": 3.98, "r²SCAN+rVV10": 3.6, "rev-vdW-DF2": 3.27}, {"member": "S_i in GaS", "HSE06": 0.27, "r²SCAN+rVV10": 0.28, "rev-vdW-DF2": 0.29}, {"member": "S_i in MoSSe", "note": "At the charge 0 the same atoms were 4.5 eV lower as another defect, in HSE06, which isn't counted.", "HSE06": 5.18, "r²SCAN+rVV10": 4.97, "rev-vdW-DF2": 4.67}, {"member": "S_i in WSSe", "note": "At the charge 0 the same atoms were 4.8 eV lower as another defect, in HSE06, which isn't counted.", "HSE06": 5.52, "r²SCAN+rVV10": 5.37, "rev-vdW-DF2": 5.01}, {"member": "S_i in TiS₃", "note": "At the charge 0 the same atoms were 1.0 eV lower as another defect, in HSE06, which isn't counted.", "HSE06": 2.4, "r²SCAN+rVV10": 2.43}], "agreement": {"margin": 0.1, "all methods": {"on_each_member's_sign": {"agree": 9, "disagree": 0}, "on_each_pair's_order": {"agree": 35, "disagree": 1}}, "r²SCAN+rVV10 against HSE06": {"on_each_member's_sign": {"agree": 9, "disagree": 0}, "on_each_pair's_order": {"agree": 35, "disagree": 1}, "mean_difference": -0.0844, "mean_absolute_difference_as_percent_of_the_mean_size": 4.3, "mean_absolute_difference_in_changes_between_members_as_percent_of_their_mean_size": 9.6}, "rev-vdW-DF2 against HSE06": {"on_each_member's_sign": {"agree": 8, "disagree": 0}, "on_each_pair's_order": {"agree": 27, "disagree": 1}, "mean_difference": -0.394, "mean_absolute_difference_as_percent_of_the_mean_size": 9.0, "mean_absolute_difference_in_changes_between_members_as_percent_of_their_mean_size": 11.9}}}, {"quantity": "the (+1/0) level, in eV above the middle of each method's own gap", "methods_and_checks": ["Plane-wave DFT, of single defects or pairs in free-standing monolayers, in cells of 72 to 252 sites at Γ, with no spin–orbit coupling. Each charge's lowest shape and spin was searched for, and charged cells are corrected to a lone defect. HSE06, r²SCAN+rVV10 and rev-vdW-DF2 are relaxed on their own lattices. The screened hybrid, whose exact exchange follows the sheet's screening, is a single point on HSE06's structure. X_Y is X on a site of Y, v a vacancy, ad an adatom and i an interstitial. The levels missed their lab check, by about 15% of the gap against 12 that were measured on substrates, and ordered those no better than chance. HSE06's type of doping was right in 24 of 26 cases. No formation energy was checked against a measurement."], "members": [{"member": "S_i in MoS₂", "note": "HSE06's gap is 2.22 eV. At the charge +1 the same atoms were 3.1 eV lower as another defect, in r²SCAN+rVV10's rough search, which isn't counted. At the charge 0 the same atoms were 5.5 eV lower as another defect, in HSE06, which isn't counted.", "HSE06": -0.44, "screened hybrid": -0.42, "r²SCAN+rVV10": -0.46, "rev-vdW-DF2": -0.57}, {"member": "S_i in WS₂", "note": "HSE06's gap is 2.36 eV. At the charge +1 the same atoms were 3.4 eV lower as another defect, in r²SCAN+rVV10's rough search, which isn't counted. At the charge 0 the same atoms were 5.7 eV lower as another defect, in HSE06, which isn't counted.", "HSE06": -0.69, "screened hybrid": -0.62, "r²SCAN+rVV10": -0.63, "rev-vdW-DF2": -0.75}, {"member": "S_i in HfS₂", "note": "Its atoms didn't stay as named."}, {"member": "S_i in ZrS₂", "note": "No such level was found in or near the gap."}, {"member": "S_i in PtS₂", "note": "HSE06's gap is 2.69 eV. At the charge +1, r²SCAN+rVV10 has another shape or spin than HSE06, and rev-vdW-DF2 starts from that. At the charge +1 the same atoms were 2.0 eV lower as another defect, in r²SCAN+rVV10's rough search, which isn't counted. At the charge 0 the same atoms were 3.2 eV lower as another defect, in HSE06, which isn't counted.", "HSE06": -0.46, "screened hybrid": -0.49, "r²SCAN+rVV10": -0.42, "rev-vdW-DF2": -0.37}, {"member": "S_i in GaS", "note": "HSE06's gap is 3.24 eV. In HSE06 the charge +1 is never the lowest (negative U).", "HSE06": -1.66, "screened hybrid": -1.68, "r²SCAN+rVV10": -1.66, "rev-vdW-DF2": -1.49}, {"member": "S_i in MoSSe", "note": "HSE06's gap is 2.10 eV. At the charge +1 the same atoms were 2.2 eV lower as another defect, in r²SCAN+rVV10's rough search, which isn't counted. At the charge 0 the same atoms were 4.5 eV lower as another defect, in HSE06, which isn't counted.", "HSE06": -0.48, "screened hybrid": -0.46, "r²SCAN+rVV10": -0.49, "rev-vdW-DF2": -0.59}, {"member": "S_i in WSSe", "note": "HSE06's gap is 2.24 eV. At the charge +1 the same atoms were 1.6 eV lower as another defect, in r²SCAN+rVV10's rough search, which isn't counted. At the charge 0 the same atoms were 4.8 eV lower as another defect, in HSE06, which isn't counted.", "HSE06": -0.72, "screened hybrid": -0.65, "r²SCAN+rVV10": -0.66, "rev-vdW-DF2": -0.76}, {"member": "S_i in TiS₃", "note": "HSE06's gap is 1.09 eV. At the charge +1 the same atoms were 0.8 eV lower as another defect, in r²SCAN+rVV10's rough search, which isn't counted. At the charge 0 the same atoms were 1.0 eV lower as another defect, in HSE06, which isn't counted.", "HSE06": -0.45, "screened hybrid": -0.36, "r²SCAN+rVV10": -0.26}], "agreement": {"margin": 0.1, "all methods": {"on_each_member's_sign": {"agree": 7, "disagree": 0}, "on_each_pair's_order": {"agree": 14, "disagree": 0, "too_close_to_tell": 7}}, "screened hybrid against HSE06": {"on_each_member's_sign": {"agree": 7, "disagree": 0}, "on_each_pair's_order": {"agree": 14, "disagree": 0, "too_close_to_tell": 7}, "mean_difference": 0.0314, "mean_absolute_difference_as_percent_of_the_mean_size": 6.5, "mean_absolute_difference_in_changes_between_members_as_percent_of_their_mean_size": 13.3}, "r²SCAN+rVV10 against HSE06": {"on_each_member's_sign": {"agree": 7, "disagree": 0}, "on_each_pair's_order": {"agree": 14, "disagree": 0, "too_close_to_tell": 7}, "mean_difference": 0.0457, "mean_absolute_difference_as_percent_of_the_mean_size": 7.8, "mean_absolute_difference_in_changes_between_members_as_percent_of_their_mean_size": 18.7}, "rev-vdW-DF2 against HSE06": {"on_each_member's_sign": {"agree": 6, "disagree": 0}, "on_each_pair's_order": {"agree": 11, "disagree": 0, "too_close_to_tell": 4}, "mean_difference": -0.0133, "mean_absolute_difference_as_percent_of_the_mean_size": 13.5, "mean_absolute_difference_in_changes_between_members_as_percent_of_their_mean_size": 29.9}}}, {"quantity": "the (0/-1) level, in eV above the middle of each method's own gap", "methods_and_checks": ["Plane-wave DFT, of single defects or pairs in free-standing monolayers, in cells of 72 to 252 sites at Γ, with no spin–orbit coupling. Each charge's lowest shape and spin was searched for, and charged cells are corrected to a lone defect. HSE06, r²SCAN+rVV10 and rev-vdW-DF2 are relaxed on their own lattices. The screened hybrid, whose exact exchange follows the sheet's screening, is a single point on HSE06's structure. X_Y is X on a site of Y, v a vacancy, ad an adatom and i an interstitial. The levels missed their lab check, by about 15% of the gap against 12 that were measured on substrates, and ordered those no better than chance. HSE06's type of doping was right in 24 of 26 cases. No formation energy was checked against a measurement."], "members": [{"member": "S_i in MoS₂", "note": "HSE06's gap is 2.22 eV. At the charge 0 the same atoms were 5.5 eV lower as another defect, in HSE06, which isn't counted. At the charge -1 the same atoms were 3.3 eV lower as another defect, in HSE06, which isn't counted.", "HSE06": 1.01, "screened hybrid": 0.93, "r²SCAN+rVV10": 0.97, "rev-vdW-DF2": 1.18}, {"member": "S_i in WS₂", "note": "HSE06's gap is 2.36 eV. At the charge 0 the same atoms were 5.7 eV lower as another defect, in HSE06, which isn't counted. At the charge -1 the same atoms were 5.4 eV lower as another defect, in HSE06, which isn't counted.", "HSE06": 1.22, "screened hybrid": 1.12, "r²SCAN+rVV10": 1.14, "rev-vdW-DF2": 1.26}, {"member": "S_i in HfS₂", "note": "Its atoms didn't stay as named."}, {"member": "S_i in ZrS₂", "note": "Its atoms didn't stay as named."}, {"member": "S_i in PtS₂", "note": "HSE06's gap is 2.69 eV. At the charge 0 the same atoms were 3.2 eV lower as another defect, in HSE06, which isn't counted. At the charge -1 the same atoms were 2.6 eV lower as another defect, in HSE06, which isn't counted.", "HSE06": 0.82, "screened hybrid": 0.74, "r²SCAN+rVV10": 0.68, "rev-vdW-DF2": 0.57}, {"member": "S_i in GaS", "note": "HSE06's gap is 3.24 eV.", "HSE06": 1.78, "screened hybrid": 1.74, "r²SCAN+rVV10": 1.65, "rev-vdW-DF2": 1.49}, {"member": "S_i in MoSSe", "note": "HSE06's gap is 2.10 eV. At the charge 0 the same atoms were 4.5 eV lower as another defect, in HSE06, which isn't counted. At the charge -1 the same atoms were 2.7 eV lower as another defect, in r²SCAN+rVV10's rough search, which isn't counted.", "HSE06": 1.16, "screened hybrid": 1.19, "r²SCAN+rVV10": 1.13, "rev-vdW-DF2": 1.11}, {"member": "S_i in WSSe", "note": "HSE06's gap is 2.24 eV. At the charge 0 the same atoms were 4.8 eV lower as another defect, in HSE06, which isn't counted. At the charge -1 the same atoms were 5.0 eV lower as another defect, in r²SCAN+rVV10's rough search, which isn't counted.", "HSE06": 1.3, "screened hybrid": 1.3, "r²SCAN+rVV10": 1.24}, {"member": "S_i in TiS₃", "note": "No such level was found in or near the gap."}], "agreement": {"margin": 0.1, "all methods": {"on_each_member's_sign": {"agree": 6, "disagree": 0}, "on_each_pair's_order": {"agree": 11, "disagree": 0, "too_close_to_tell": 4}}, "screened hybrid against HSE06": {"on_each_member's_sign": {"agree": 6, "disagree": 0}, "on_each_pair's_order": {"agree": 13, "disagree": 0, "too_close_to_tell": 2}, "mean_difference": -0.045, "mean_absolute_difference_as_percent_of_the_mean_size": 4.5, "mean_absolute_difference_in_changes_between_members_as_percent_of_their_mean_size": 16.2}, "r²SCAN+rVV10 against HSE06": {"on_each_member's_sign": {"agree": 6, "disagree": 0}, "on_each_pair's_order": {"agree": 13, "disagree": 0, "too_close_to_tell": 2}, "mean_difference": -0.08, "mean_absolute_difference_as_percent_of_the_mean_size": 6.6, "mean_absolute_difference_in_changes_between_members_as_percent_of_their_mean_size": 14.7}, "rev-vdW-DF2 against HSE06": {"on_each_member's_sign": {"agree": 5, "disagree": 0}, "on_each_pair's_order": {"agree": 7, "disagree": 0, "too_close_to_tell": 3}, "mean_difference": -0.076, "mean_absolute_difference_as_percent_of_the_mean_size": 13.4, "mean_absolute_difference_in_changes_between_members_as_percent_of_their_mean_size": 56.8}}}]}